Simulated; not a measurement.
{"formula": "Sc2O3", "space_group": "Ia-3", "property": "the elastic constants, and the bulk, shear and Young's moduli", "method": {"name": "small strains, starting from the crystal as relaxed in optB88-vdW", "program": "VASP 6.6.1", "run_in": "optB88-vdW", "as_run": ["VASP strained the relaxed crystal, in optB88-vdW."], "in_general": "The cell is strained slightly along each independent direction, its atoms are relaxed, and the elastic constants are read from the stresses, in the ground state's own method and magnetic order. The moduli are Hill's means for a dense polycrystal at 0 K. They say how a perfect crystal gives at first, and nothing of when it yields or breaks. Our DFT code, VASP or ABINIT gives the forces and stresses, and our own scripts fit the constants to them. Outside our DFT code they also relax the atoms, and they correct VASP's stress for its cutoff."}, "notes": ["VASP strained the relaxed crystal, in optB88-vdW."], "values": {"bulk_modulus_in_GPa": 174, "shear_modulus_in_GPa": 82, "Young's_modulus_in_GPa": 212}, "structure": {"cell": {"a": 9.858}, "sites": [["Sc", "8a", 0, 0, 0], ["Sc", "24d", 0.2858, 0, 0.25], ["O", "48e", 0.0954, 0.1418, 0.631]], "relaxed_in": "optB88-vdW", "starting_structure": "a measured one from the Crystallography Open Database"}, "notes_on_the_results": {"notes": ["Elastic constants in GPa (atoms relaxed under strains of about 1%): C₁₁ = 273, C₁₂ = 125, C₄₄ = 87.5.", "A polycrystal, by Hill's mean: bulk modulus 174 GPa, shear modulus 81.9 GPa, Young's modulus 212 GPa, Poisson's ratio 0.30."]}, "run_times": {"this_calculation": ["The learned potential PET-OMat, finite-difference Hessian to precondition DFT's relaxation, 3 runs (40 atoms): 13 to 19 s each on 4 vCPUs (AMD EPYC), summing to 50 s.", "VASP, optB88-vdW relaxation in a fixed cell for the elastic constants, 3 runs (40 atoms, 4×4×4 k-mesh): from 6.7 min (2 steps) to 33 min (4 steps) on 32 vCPUs, summing to 65 min.", "Together these used 35 vCPU-hours."]}}